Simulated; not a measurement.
{"formula": "Ag3ZnGa6", "space_group": "P-3m1", "property": "electric field gradients and quadrupole couplings", "method": {"name": "r²SCAN", "program": "dft", "known_error": "In our tests on 74 crystals, 83 quadrupole couplings of various elements lay typically 10% from the measured ones, and within 25% four times in five, though small ones can be far off."}, "notes": ["The gradients are for atoms at rest. Vzz is the tensor's principal value of largest size. A coupling is the size of eQVzz/h, for the isotope's tabulated quadrupole moment Q (Stone, IAEA, INDC(NDS)-0833, 2021). A site's number counts its element's sites in the structure's order."], "caution": "Some of these results are doubtful; see the notes after them.", "values": {"sites": {"Ag1": {"Vzz_1e21_V_per_m2": -2.34, "asymmetry": 0.0}, "Ag2": {"Vzz_1e21_V_per_m2": -1.66, "asymmetry": 0.0}, "Zn": {"Vzz_1e21_V_per_m2": -3.07, "asymmetry": 0.0, "isotope": "67Zn", "quadrupole_coupling_size_MHz": 9.05, "highest_NQR_line_MHz": 2.72}, "Ga1": {"Vzz_1e21_V_per_m2": -5.49, "asymmetry": 0.0, "Vzz_axis": "along c", "isotope": "69Ga", "quadrupole_coupling_size_MHz": 22.7, "highest_NQR_line_MHz": 11.3}, "Ga2": {"Vzz_1e21_V_per_m2": -6.5, "asymmetry": 0.0, "Vzz_axis": "along c", "isotope": "69Ga", "quadrupole_coupling_size_MHz": 26.9, "highest_NQR_line_MHz": 13.4}, "Ga3": {"Vzz_1e21_V_per_m2": -5.28, "asymmetry": 0.0, "Vzz_axis": "along c", "isotope": "69Ga", "quadrupole_coupling_size_MHz": 21.8, "highest_NQR_line_MHz": 10.9}}}, "structure": {"cell": {"a": 3.033, "c": 21.256}, "sites": [["Ag", "1a", 0, 0, 0], ["Ag", "2c", 0, 0, 0.3019], ["Zn", "1b", 0, 0, 0.5], ["Ga", "2d", "1/3", "2/3", 0.1007], ["Ga", "2d", "1/3", "2/3", 0.4044], ["Ga", "2d", "1/3", "2/3", 0.7991]], "relaxed_in": "r²SCAN", "starting_structure": "a calculated one from the Alexandria database"}, "ground_state": {"method": "r²SCAN", "program": "dft", "energy_above_hull_meV_per_atom": 81, "magnetic_order": "none"}, "notes_on_the_results": {"notes": ["By Löwdin's projections, Ga1's p orbital along the axis of Vzz holds 0.83 electrons, and the two across it 0.63 each on average; Ga2's p orbital along the axis of Vzz holds 1.05 electrons, and the two across it 0.69 each on average; Ga3's p orbital along the axis of Vzz holds 0.82 electrons, and the two across it 0.63 each on average. These counts move charge from anions to cations, so they compare only between sites with like neighbours, and to about 0.03 electron. In our tests such counts followed large changes of a gradient, but not always those of about 10%.", "At Ag1, Ag2 and Zn, a coarser mesh of k-points may change the gradient by up to a quarter, or by 0.04 × 10²¹ V/m² where it is small."]}, "run_times": {"this_property": ["r²SCAN single point with electric field gradients, 2 runs (10 atoms): 12 s (1,296 k-points) and 22 s (2,916 k-points) on 16 vCPUs (AMD EPYC).", "r²SCAN single point (10 atoms, 768 k-points): 32 s on 4 vCPUs (AMD EPYC).", "Together these used 11 vCPU-minutes."]}}